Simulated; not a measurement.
{"formula": "SiC", "space_group": "P6_3mc", "property": "a dopant's or impurity's charge states, levels and formation energy", "of": {"defect": "Pt on C's site", "site": ["C", "2a", 0, 0, 0.1874]}, "series": ["Guests on C's site in SiC (P6_3mc)", "Pt on C's site in different crystals"], "results": {"r²SCAN": {"method": {"name": "r²SCAN supercell at one k-point, searched from several starting structures in PBEsol, corrected for its size, and set against HSE06's band edges, with the energies of the states that are stable or nearly so from a larger supercell of 184 atoms", "program": "VASP 6.6.1 for the supercells and the alignment of the band edges, and our DFT code for the host's permittivities, gap in HSE06 and competing phases, with our own scripts for the search, the relaxations and the size correction", "known_error": "As it's run here, against 33 measured levels of 4d and 5d metals on a site (21 in Si or Ge), this method was 0.18 eV off on average, or 14% of the gap (35% at worst), and mostly too high, where guessing mid-gap is 26% off. Any that it didn't find in the gap (5) count as at its edge. That passed our mark. The tests of the method as it's run here weren't blind: the calculation, and our rules for which values count, were refined after results on those cases had been seen, though nothing was fitted to them. Formation energies were checked only for 8 interstitial 3d metals in Si, and were 0.43 eV (16%) from measured ones on average, and mostly too low.", "formation_energies": "They are VASP's, all lowered by 0.06 eV, which is our DFT code's difference from it on single points at a charge of +2, each with its own elements. That is because VASP's PAW files here are lighter."}, "values": {"host_band_gap_in_HSE06_eV": 3.14, "stable_charges": [2, 1, 0], "transition_levels": [{"charges": "+2/+1", "above_valence_band_eV": 2.09, "below_conduction_band_eV": 1.05}, {"charges": "+1/0", "above_valence_band_eV": 2.38, "below_conduction_band_eV": 0.76}], "formation_energy_with_fermi_level_at_valence_band_top_eV": {"+2": 1.52, "+1": 3.61, "0": 5.99, "-1": 9.2, "-2": 12.87}, "formation_energy_with_fermi_level_in_mid_gap_eV": 4.66, "growth_for_these_energies": {"favours_the_defect": "most", "chemical_potentials_from_elements_at_0_K_eV": {"Pt": -0.93, "C": -0.14}, "in_equilibrium_with": ["solid PtSi from the Materials Project"]}, "unpaired_electrons": {"+2": 0, "+1": 1, "0": 0}, "capture_of_a_carrier": {"charge_before": 1, "captures": "hole", "zero_phonon_line_eV": 2.09, "relaxation_energy_eV": 0.55, "mean_phonon_energy_meV": 52, "huang_rhys_factor": null, "classical_barrier_to_nonradiative_capture_eV": 1.07, "emission_peak_if_radiative_eV": 1.54, "emission_width_at_300_K_eV": 0.46}}, "bader_charges": {"method": "Bader's partition of r²SCAN's density in our DFT code, on VASP's structures and spins, in units of e. They are usually much smaller than formal charges.", "by_the_cell's_charge": {"+2": {"guest": -1.71, "atom_that_it_replaces": -2.89, "nearest_neighbours": [{"element": "Si", "count": 4, "mean_charge": 2.81, "in_the_perfect_crystal": 2.89}]}, "+1": {"guest": -1.91, "atom_that_it_replaces": -2.89, "nearest_neighbours": [{"element": "Si", "count": 4, "mean_charge": 2.74, "in_the_perfect_crystal": 2.89}]}, "0": {"guest": -1.89, "atom_that_it_replaces": -2.89, "nearest_neighbours": [{"element": "Si", "count": 4, "mean_charge": 2.58, "in_the_perfect_crystal": 2.89}]}}}, "second_code": {"method": "Our DFT code repeated the stable states in r²SCAN as single points on VASP's structures and spins, with its own PAW files and its own energies of the elements. It then searched each for a lower electronic state, with the spin free and the atoms held. The structures, the band edges, any change in a larger supercell and any hydrogen-like estimate are taken from the first calculation, so those aren't checked.", "levels_above_valence_band": {"(+2/+1)": {"VASP_eV": 2.09, "dft_eV": 2.1, "difference_as_percent_of_the_gap": 0.4}, "(+1/0)": {"VASP_eV": 2.38, "dft_eV": 2.38, "difference_as_percent_of_the_gap": 0.2}}, "formation_energy_from_the_elements_in_mid_gap": {"VASP_eV": 3.93, "dft_eV": 3.87, "difference_as_percent": -1.6}, "search_by_charge": {"+2": "It found no state more than 0.05 eV lower.", "+1": "It found no state more than 0.05 eV lower.", "0": "It found no state more than 0.05 eV lower."}}, "g0w0": {"method": "Our DFT code ran G₀W₀ from r²SCAN, without spin–orbit coupling, on the host's own cell, with a k-mesh of 6×6×2, and on the defect's closed shells, with the supercell's 96 sites and one k-point. A closed shell's quasiparticle gives the level with the atoms held, and our own code corrects that for the cell's size, taking its charge as a point. VASP's energy of the relaxation that follows is added where an electron leaves, and subtracted where one arrives. A level that takes several electrons at once is the mean of its steps. These levels weren't converged in the cell's size or checked against measurements, and a d or f level can depend strongly on the functional from which G₀W₀ starts.", "host's_gap_eV": 3.47, "levels": {"(+2/+1)": {"r²SCAN's_level_as_percent_of_HSE06's_gap": 67, "G₀W₀'s_level_above_its_valence_band_eV": 2.11, "as_percent_of_its_gap": 61, "steps": [{"from_charge": 2, "to_charge": 1, "G₀W₀'s_level_with_the_atoms_held_eV": 2.45, "r²SCAN's_relaxation_energy_eV": 0.48, "doubt": "Relaxed from its copy nearest the initial structure, the final state lies 0.09 eV higher in this supercell, so the relaxation energy is unsure by at least that difference.", "change_in_a_larger_supercell_eV": 0.15}]}, "(+1/0)": {"r²SCAN's_level_as_percent_of_HSE06's_gap": 76, "G₀W₀'s_level_above_its_valence_band_eV": 2.36, "as_percent_of_its_gap": 68, "steps": [{"from_charge": 0, "to_charge": 1, "G₀W₀'s_level_with_the_atoms_held_eV": 1.9, "r²SCAN's_relaxation_energy_eV": 0.38, "change_in_a_larger_supercell_eV": 0.08}]}}}}, "HSE06": {"method": {"name": "HSE06 supercell at one k-point, with the atoms relaxed from where r²SCAN left them after a search in PBEsol, and corrected for its size, with r²SCAN's changes of energy in a larger supercell of 184 atoms", "program": "Our DFT code, after the semilocal runs in VASP 6.6.1, with our own scripts for the search, the relaxations and the size correction", "known_error": "As it's run here, against 33 measured levels of 4d and 5d metals on a site (21 in Si or Ge), this method was 0.12 eV off on average, or 10% of the gap (32% at worst), and mostly too high, where guessing mid-gap is 26% off. Any that it didn't find in the gap (6) count as at its edge. That passed our mark. The tests of the method as it's run here weren't blind: the calculation, and our rules for which values count, were refined after results on those cases had been seen, though nothing was fitted to them."}, "values": {"host_band_gap_eV": 3.14, "stable_charges": [2, 1, 0, -1], "transition_levels": [{"charges": "+2/+1", "above_valence_band_eV": 2.04, "below_conduction_band_eV": 1.1}, {"charges": "+1/0", "above_valence_band_eV": 2.23, "below_conduction_band_eV": 0.9}, {"charges": "0/-1", "above_valence_band_eV": 3.13, "below_conduction_band_eV": 0.01}], "capture_of_a_carrier": {"charge_before": 1, "captures": "hole", "zero_phonon_line_eV": 2.04, "relaxation_energy_eV": 0.47, "mean_phonon_energy_meV": 57, "huang_rhys_factor": null, "classical_barrier_to_nonradiative_capture_eV": 1.28, "emission_peak_if_radiative_eV": 1.56, "emission_width_at_300_K_eV": 0.43}}}, "DD-RSH-CAM": {"method": {"name": "DD-RSH-CAM supercell at one k-point, with the atoms relaxed from where r²SCAN left them after a search in PBEsol, and corrected for its size, with r²SCAN's changes of energy in a larger supercell of 184 atoms", "program": "Our DFT code, after the semilocal runs in VASP 6.6.1, with our own scripts for the search, the relaxations and the size correction", "known_error": "As it's run here, against 31 measured levels of 4d and 5d metals on a site (21 in Si or Ge), this method was 0.17 eV off on average, or 13% of the gap (32% at worst), and mostly too high, where guessing mid-gap is 25% off. Any that it didn't find in the gap (6) count as at its edge. That passed our mark. It gave no value for 2 more. The tests of the method as it's run here weren't blind: the calculation, and our rules for which values count, were refined after results on those cases had been seen, though nothing was fitted to them."}, "values": {"host_band_gap_eV": 3.34, "stable_charges": [2, 1, 0, -1], "transition_levels": [{"charges": "+2/+1", "above_valence_band_eV": 2.19, "below_conduction_band_eV": 1.15}, {"charges": "+1/0", "above_valence_band_eV": 2.38, "below_conduction_band_eV": 0.96}, {"charges": "0/-1", "above_valence_band_eV": 3.27, "below_conduction_band_eV": 0.07}], "capture_of_a_carrier": {"charge_before": 1, "captures": "hole", "zero_phonon_line_eV": 2.19, "relaxation_energy_eV": 0.58, "mean_phonon_energy_meV": 54, "huang_rhys_factor": null, "classical_barrier_to_nonradiative_capture_eV": 1.11, "emission_peak_if_radiative_eV": 1.61, "emission_width_at_300_K_eV": 0.47}}}}, "agreement": "The functionals r²SCAN, HSE06 and DD-RSH-CAM agree that this defect can turn positive (a donor level), but not on whether it can also turn negative (an acceptor level): in r²SCAN it is stable at a charge of +2, +1 and 0; in HSE06 and DD-RSH-CAM at +2, +1, 0 and −1. A level counts here however deep it is, and needn't dope the crystal. Of the levels that can be compared, (+1/0) differs most: r²SCAN, HSE06 and DD-RSH-CAM put it 76%, 71% and 71% of the way up their gaps, and differ by 5% of the gap. These results aren't independent: the hybrids start from r²SCAN's structures and spins, or from each other's, and try no other charge, and r²SCAN takes HSE06's band edges.", "formation_energy_from_the_elements_in_mid_gap": {"about": "The guest comes from its element at 0 K, and any atom that it replaces returns to its own, so no compound limits their chemical potentials. The Fermi level is in the middle of HSE06's gap, and each method has its own lowest charge there. The elements have r²SCAN's structures and magnetic orders in each method, but for weak moments and moves worth under 0.05 eV, and any change that r²SCAN found in a larger supercell is added in each. Unless it's noted otherwise, the r²SCAN and rev-vdW-DF2 values are VASP's, shifted by our DFT code's difference from it on single points in r²SCAN. The HSE06 value comes from the same code and supercells as its levels, with no dispersion forces. The rev-vdW-DF2 value comes from single points in VASP on r²SCAN's structures and spins, at each charge within 0.5 eV of the lowest in r²SCAN. HSE06's and rev-vdW-DF2's formation energies haven't been checked against measurements. HSE06's value rests on elemental Pt, and a hybrid is poorly suited to a metal with partly filled d bands.", "r²SCAN": {"program": "VASP, shifted towards our DFT code", "charge": 2, "energy_eV": 3.87}, "HSE06": {"program": "our DFT code", "charge": 2, "energy_eV": 3.94, "by_charge_with_fermi_level_at_valence_band_top_eV": {"+2": 0.8, "+1": 2.83, "0": 5.07, "−1": 8.19}}, "rev-vdW-DF2": {"program": "VASP, shifted towards our DFT code", "charge": 2, "energy_eV": 4.05}, "agreement": {"on_the_sign": "they agree", "spread_eV": 0.18, "spread_as_percent_of_the_mean_size": 5}}, "explaining_quantities": {"about": "These are for the first supercell, and the charges that came out stable, except those whose energy is only an estimate. Each functional relaxes from the last one's structure, and stops once it's predicted to gain under 8 meV more (16 in r²SCAN, after its first step), so distances may be a few hundredths of an Å off its own minimum, or still the last one's. One k-point can split bonds that should be equal, by as much as 6% for a soft centre in a narrow gap, and so a splitting of that size doesn't show a real distortion. A guest's move off its site may be false too. Orbitals are Kohn–Sham ones at the supercell's one k-point, which misses the band edges, and count from that functional's own valence-band top with no correction for the cell's charge, so they aren't transition levels. The nearest atoms needn't all be bonded.", "host_band_edges_on_r²SCAN's_structure_with_the_mean_potentials_aligned": {"r²SCAN": {"valence_band_top_eV": 0.0, "conduction_band_bottom_eV": 2.61}, "HSE06": {"valence_band_top_eV": -0.48, "conduction_band_bottom_eV": 2.66}}, "host_static_permittivity_in_r²SCAN_principal_values": [9.8, 9.8, 10.4], "r²SCAN": {"moments_and_shares": "within VASP's atomic spheres", "nearest_atoms_of_the_replaced_atom_Å": {"Si": [1.89, 1.89, 1.89, 1.89]}, "by_charge": {"+2": {"no_atom_moved_in_this_functional": true, "nearest_atoms_Å": {"Si": [2.25, 2.25, 2.25, 2.29]}, "guest_off_its_site_Å": 0.27, "largest_move_of_a_host_atom_Å": 0.67, "the_cell's_moment_μB": 0, "highest_filled_orbital": {"eV": -0.33, "percent_on_the_guest": 1}, "lowest_empty_orbital": {"eV": 2.27, "percent_on_the_guest": 35}}, "+1": {"no_atom_moved_in_this_functional": true, "nearest_atoms_Å": {"Si": [2.23, 2.23, 2.25, 2.26]}, "guest_off_its_site_Å": 0.28, "largest_move_of_a_host_atom_Å": 0.64, "the_cell's_moment_μB": 1, "moment_on_the_guest_μB": 0.1, "highest_filled_orbital": {"eV": 1.51, "percent_on_the_guest": 23}, "lowest_empty_orbital": {"eV": 2.21, "percent_on_the_guest": 30}}, "0": {"nearest_atoms_Å": {"Si": [2.24, 2.24, 2.24, 2.31], "C": [2.8]}, "guest_off_its_site_Å": 0.45, "largest_move_of_a_host_atom_Å": 0.87, "the_cell's_moment_μB": 0, "highest_filled_orbital": {"eV": 1.65, "percent_on_the_guest": 11}, "lowest_empty_orbital": {"eV": 2.73, "percent_on_the_guest": 36}}}}, "HSE06": {"moments_and_shares": "Hirshfeld's and Voronoi's, in our DFT code", "nearest_atoms_of_the_replaced_atom_Å": {"Si": [1.89, 1.89, 1.89, 1.89]}, "by_charge": {"+2": {"nearest_atoms_Å": {"Si": [2.25, 2.25, 2.25, 2.29]}, "guest_off_its_site_Å": 0.28, "largest_move_of_a_host_atom_Å": 0.68, "the_cell's_moment_μB": 0, "highest_filled_orbital": {"eV": -0.34, "percent_on_the_guest": 0}, "lowest_empty_orbital": {"eV": 2.86, "percent_on_the_guest": 16}}, "+1": {"nearest_atoms_Å": {"Si": [2.23, 2.23, 2.23, 2.24]}, "guest_off_its_site_Å": 0.21, "largest_move_of_a_host_atom_Å": 0.55, "the_cell's_moment_μB": 1, "moment_on_the_guest_μB": 0.16, "highest_filled_orbital": {"eV": 1.85, "percent_on_the_guest": 15}, "lowest_empty_orbital": {"eV": 2.75, "percent_on_the_guest": 14}}, "0": {"nearest_atoms_Å": {"Si": [2.25, 2.25, 2.26, 2.3], "C": [2.78, 2.79, 2.81]}, "guest_off_its_site_Å": 0.47, "largest_move_of_a_host_atom_Å": 0.89, "the_cell's_moment_μB": 0, "highest_filled_orbital": {"eV": 1.81, "percent_on_the_guest": 4}, "lowest_empty_orbital": {"eV": 3.3, "percent_on_the_guest": 14}}, "-1": {"nearest_atoms_Å": {"Si": [2.22, 2.22, 2.23, 2.29]}, "guest_off_its_site_Å": 0.42, "largest_move_of_a_host_atom_Å": 0.81, "the_cell's_moment_μB": 1, "moment_on_the_guest_μB": 0.23, "highest_filled_orbital": {"eV": 2.66, "percent_on_the_guest": 19}, "lowest_empty_orbital": {"eV": 3.37, "percent_on_the_guest": 11}}}}, "DD-RSH-CAM": {"moments_and_shares": "Hirshfeld's and Voronoi's, in our DFT code", "nearest_atoms_of_the_replaced_atom_Å": {"Si": [1.89, 1.89, 1.89, 1.89]}, "by_charge": {"+2": {"nearest_atoms_Å": {"Si": [2.24, 2.24, 2.24, 2.29]}, "guest_off_its_site_Å": 0.28, "largest_move_of_a_host_atom_Å": 0.68, "the_cell's_moment_μB": 0, "highest_filled_orbital": {"eV": -0.34, "percent_on_the_guest": 0}, "lowest_empty_orbital": {"eV": 3.15, "percent_on_the_guest": 15}}, "+1": {"nearest_atoms_Å": {"Si": [2.23, 2.23, 2.24, 2.26]}, "guest_off_its_site_Å": 0.28, "largest_move_of_a_host_atom_Å": 0.65, "the_cell's_moment_μB": 1, "moment_on_the_guest_μB": 0.11, "highest_filled_orbital": {"eV": 1.74, "percent_on_the_guest": 10}, "lowest_empty_orbital": {"eV": 2.99, "percent_on_the_guest": 11}}, "0": {"nearest_atoms_Å": {"Si": [2.25, 2.25, 2.26, 2.3], "C": [2.78, 2.79, 2.81]}, "guest_off_its_site_Å": 0.47, "largest_move_of_a_host_atom_Å": 0.89, "the_cell's_moment_μB": 0, "highest_filled_orbital": {"eV": 1.83, "percent_on_the_guest": 4}, "lowest_empty_orbital": {"eV": 3.56, "percent_on_the_guest": 11}}, "-1": {"nearest_atoms_Å": {"Si": [2.22, 2.22, 2.23, 2.29]}, "guest_off_its_site_Å": 0.41, "largest_move_of_a_host_atom_Å": 0.81, "the_cell's_moment_μB": 1, "moment_on_the_guest_μB": 0.21, "highest_filled_orbital": {"eV": 2.69, "percent_on_the_guest": 18}, "lowest_empty_orbital": {"eV": 3.62, "percent_on_the_guest": 8}}}}}, "structure": {"host": {"relaxed_in": "r²SCAN", "relaxed_by": "our DFT code", "cell": {"a": 3.078, "c": 10.077}, "sites": [["Si", "2a", 0, 0, 0], ["Si", "2b", "1/3", "2/3", 0.2501], ["C", "2a", 0, 0, 0.1874], ["C", "2b", "1/3", "2/3", 0.4381]], "starting_structure": "a calculated one from the Alexandria database"}, "defect_in_r²SCAN": {"supercell_vectors_Å": [[0.0, 0.0, 10.077], [9.233, 5.331, 0.0], [0.0, 10.662, 0.0]], "the_16_nearest_atoms_from_the_guest_by_charge_Å": {"+2": [["Si", 1.74, -1.01, 1.0], ["Si", 0.0, 2.01, 1.0], ["Si", -1.75, -1.01, 1.0], ["Si", 0.0, 0.0, -2.29], ["C", 1.59, 0.92, -2.29], ["C", 0.0, -1.83, -2.29], ["C", -1.59, 0.91, -2.29], ["C", 3.12, 0.0, 0.27], ["C", 1.56, 2.7, 0.27], ["C", 1.55, -2.71, 0.27], ["C", -1.57, 2.7, 0.27], ["C", -3.12, 0.0, 0.27], ["C", -1.56, -2.71, 0.27], ["C", 1.56, -0.9, 2.84], ["C", 0.0, 1.8, 2.84], ["C", -1.56, -0.9, 2.84]], "+1": [["Si", 0.25, 2.13, 0.62], ["Si", 1.97, -0.85, 0.62], ["Si", 0.26, 0.15, -2.23], ["Si", -1.83, -1.06, 0.77], ["C", -2.94, 0.16, -0.09], ["C", -1.33, -2.63, -0.09], ["C", -1.35, -0.78, 2.54], ["Si", 0.24, 0.13, 3.05], ["C", -1.32, 1.04, -2.62], ["C", 0.24, -1.67, -2.62], ["C", -1.33, 2.83, -0.08], ["C", 1.79, -2.57, -0.08], ["C", 0.24, 1.94, 2.48], ["C", 1.8, -0.77, 2.48], ["C", 1.82, 1.05, -2.63], ["C", 3.36, 0.13, -0.08]], "0": [["Si", 2.04, -0.75, 0.54], ["Si", 0.39, 0.22, -2.2], ["Si", 0.38, 2.14, 0.54], ["Si", -1.88, -1.1, 0.78], ["C", -2.78, 0.28, -0.19], ["C", -1.15, -2.56, -0.19], ["C", -1.19, -0.69, 2.47], ["Si", 0.38, 0.21, 3.0], ["C", -1.18, 1.12, -2.69], ["C", 0.39, -1.59, -2.68], ["C", -1.18, 2.92, -0.14], ["C", 1.94, -2.49, -0.14], ["C", 0.38, 2.02, 2.42], ["C", 1.94, -0.69, 2.42], ["Si", -2.71, 0.22, -2.04], ["Si", -2.71, 2.0, 0.49]]}}}, "notes": {"on all the methods": ["Charges from +2 to −2 were calculated, in a supercell of 96 atoms whose images lie 10.1 Å apart. There, at one mean-value k-point, away from Γ, VASP relaxed 80 defect structures with PBEsol, and then, with r²SCAN, the best at each charge that the defect held. A relaxation stops, often at its first step in the second functional, once it is predicted to gain under 4 meV more in the first or 8 meV in the second (16 after its first step), and that gain is counted. One that runs out of steps may have up to 50 meV left. The size correction (after Kumagai and Oba) uses a static permittivity of 9.8 to 10.4 by axis. Of the structures in PBEsol, 32 began from random distortions on the reported site, at charges of +2, +1, 0 and −1. Where PBEsol left other forms near the best there, the lowest few were relaxed in r²SCAN too. Last, two in PBEsol began from the best structure of a nearby charge. That stage found no clearly lower state that is counted. Each of two sites of C had its own search through the charges. The numbers here are for the site C1, on which the defect costs least in r²SCAN, to within 0.1 eV, in mid-gap.", "The levels on the other site are only for information, and are from r²SCAN's energies in the first supercell, counted from HSE06's valence-band top. On C2 it costs 0.17 eV more in mid-gap, and has (+2/+1) at 1.85 eV; (+1/0) at 2.30 eV; (0/−1) at 3.01 eV.", "An electron that might trap itself beside it wasn't sought.", "Only the nearest neighbours are listed, so longer bonds may be left out.", "An element's sites are numbered in the order in which the structure lists them.", "Every value leaves out spin–orbit coupling, which in r²SCAN hardly changes the host's gap. It is strong in the 5d shell of Pt, so any level or spin that involves that shell is less sure.", "The host was relaxed with its symmetry kept. On a coarser k-mesh that both codes took, VASP's gap with the supercell's PAW files differs from our DFT code's in HSE06 by +0.004 eV (+0.1%), and in DD-RSH-CAM by +0.027 eV (+0.8%).", "DD-RSH-CAM's share of exact exchange comes from the electronic permittivity in r²SCAN, and wasn't made self-consistent. Fitted to the screening in the random-phase approximation on r²SCAN's bands, its inverse range is 1.45 Å⁻¹.", "The search can still miss a lower structure. In 91 settled defects of a random sample, twelve further random starting structures at each charge that they held lowered the least energy at some Fermi level by over 0.1 eV in 11, in r²SCAN's first supercell. The median of those falls was 0.4 eV (17% of the gap), and the largest 1.9 eV. Counting unstable charges too, 27 of 424 states fell by over 0.1 eV. This record's values include no such further random structures.", "To scale any error here, 0.1 eV is 3.2% of this crystal's gap in HSE06. The tests and other runs of ours that the methods' notes cite mostly used earlier builds of the programs."], "on r²SCAN": ["Aligned by the mean electrostatic potential, HSE06's valence-band top lies 0.48 eV below r²SCAN's, and its conduction-band bottom 0.05 eV above r²SCAN's, whose gap is 2.61 eV with the supercell's settings. Unless it is said below, a deep level stays put while those edges move, so its depth changes by that edge's shift.", "With r²SCAN, VASP also relaxed the states that are stable or nearly so in a larger supercell, of 184 atoms whose images lie 13.0 Å apart, and corrected them likewise. That changed their energies by −0.13 eV at +2, +0.02 eV at +1, +0.04 eV at +1 with the hole trapped, +0.10 eV at 0 and +0.06 eV at −1. The results include those changes, while the structures and the relaxation that follows a capture are the first cell's. Any other charge takes the change of the nearest one that was repeated without a trapped carrier. Counting from the valence-band top, the first cell alone gave (+2/+1) at 1.94 eV; (+1/0) at 2.30 eV. A still larger cell might move (+2/+1) and the formation energy by up to as much again, either way.", "No negative state was found to be stable in the gap (though the crossing (0/−1) lies only 0.07 eV inside the conduction band).", "At a charge of 0, it has 4 Si at 2.24 to 2.31 Å, where C had 4 Si at 1.89 Å, and lies 0.4 Å off the site, and one Si atom has moved 0.9 Å away from the defect's site. At a charge of +1, with one unpaired electron and 58% of the atoms' spin on one Si and one Pt, it has 4 Si at 2.24 Å, where C had 4 Si at 1.89 Å, and lies 0.3 Å off the site. At a charge of +2, it has 4 Si at 2.25 to 2.29 Å, where C had 4 Si at 1.89 Å, and lies 0.3 Å off the site.", "At a charge of +1 the defect can capture a hole from the valence-band top, which frees 2.09 eV. The atoms then move, by 6.5 amu^½ Å in mass-weighted distance, and give 0.55 eV to phonons, so the emission peaks at 1.54 eV. Of that relaxation, 0.08 eV is the correction for the cell's size, mostly for the ions' polarisation beyond it. The motion and its forces are only those within the cell. By the forces that set off that motion, the phonons' mean energy is 52 meV. That makes the band 0.40 eV wide at half its height in the cold, and 0.46 eV at 300 K. The two states' parabolas cross 1.1 eV up, which is the classical barrier to capture without light. Any error in HSE06's gap passes into these energies. Stiff modes rule the phonons' mean energy, and far softer ones the atoms' motion, so that Huang–Rhys factor can't be trusted. This isn't the light of a transition within Pt's own d or f shells, which wasn't calculated. In our tests of an earlier version of this method in GaN, emission peaks were 0.15 to 0.9 eV too low, or 4 to 26% of its gap.", "Where Pt has a partly filled d or f shell, its levels are less sure, since r²SCAN misplaces such a shell.", "The supercell's shape and volume were held, and the strain around this Pt reaches its images, so the formation energies may be too high or too low.", "HSE06 often makes so wide a gap too narrow, by a few tenths of an eV or, in the widest, by over 2 eV, so levels may lie further from one edge or both than is given, and one just inside the true gap may be missed. The edges' error also passes into the formation energies of charged states, and of those with a shallow or localised carrier.", "The chemical potentials rest on energies at 0 K in r²SCAN, by our DFT code, of the elements, the host and any competing phases, each relaxed within its symmetry and searched for lower magnetic states in small cells. Those phases were picked from lists of known and predicted crystals by earlier calculations and learned potentials' estimates, so one may have been missed. Unmeasured cells that seem to be only the host with a little of the guest weren't counted.", "The formation energy depends only on the difference between the two chemical potentials, and other pairs may give the same."], "on HSE06": ["Our DFT code then relaxed the perfect cell and seven of the defect's structures in HSE06, on the same lattice. The perfect cell's atoms hardly moved. The valence-band top and the gap of 3.14 eV are HSE06's by our DFT code for the crystal's own cell, whose atoms were relaxed likewise, but on a k-mesh and with its symmetry kept. That hardly changed the gap.", "At each structure's end our DFT code searched for a lower electronic state, with the net spin free. The atoms were held in that search, so it can miss a state that is lower only once they have moved. For the states that count it found none more than 0.03 eV lower.", "With r²SCAN, VASP also relaxed the states that are stable or nearly so in a larger supercell, of 184 atoms whose images lie 13.0 Å apart, and corrected them likewise. That changed their energies by −0.13 eV at +2, +0.02 eV at +1, +0.10 eV at 0 and +0.06 eV at −1. HSE06 wasn't run in that cell, and its energies at those charges are given the same changes. A still larger cell might move a level by up to as much again, either way. Any other charge takes the change of the nearest one that was repeated without a trapped carrier. Where its own hole is spread and not trapped, that state takes the change of the one without it.", "As the Fermi level rises through the gap, the defect's charge goes from +2 to +1, then 0, then −1. (+2/+1) lies 2.04 eV above the valence-band top and 1.10 eV below the conduction-band bottom. (+1/0) lies 2.23 eV above the valence-band top and 0.90 eV below the conduction-band bottom. (0/−1) lies 3.13 eV above the valence-band top and 0.01 eV below the conduction-band bottom.", "Counting from the valence-band top, the study from r²SCAN's energies, in the same gap, has (+2/+1) at 2.09 eV; (+1/0) at 2.38 eV.", "At a charge of 0, it has 4 Si at 2.25 to 2.30 Å, where C had 4 Si at 1.89 Å, and lies 0.5 Å off the site, and one Si atom has moved 0.9 Å away from the defect's site. At a charge of +1, with one unpaired electron and 36% of the atoms' spin on one Si and one Pt, it has 4 Si at 2.23 Å, where C had 4 Si at 1.89 Å. At a charge of −1, with one unpaired electron and 34% of the atoms' spin on one Pt and one Si, it has 4 Si at 2.22 to 2.29 Å, where C had 4 Si at 1.89 Å, and lies 0.4 Å off the site, and one Si atom has moved 0.8 Å away from the defect's site. At a charge of +2, it has 4 Si at 2.25 to 2.29 Å, where C had 4 Si at 1.89 Å, and lies 0.3 Å off the site.", "The defect's own relaxation in HSE06 gained 0.01 eV at +2, 0.00 eV at +1, 0.02 eV at 0, 0.01 eV at −1 and 0.03 eV at −2.", "At a charge of +1 the defect can capture a hole from the valence-band top, which frees 2.04 eV. The atoms then move, by 5.7 amu^½ Å in mass-weighted distance, and give 0.47 eV to phonons, so the emission peaks at 1.56 eV. Of that relaxation, 0.10 eV is the correction for the cell's size, mostly for the ions' polarisation beyond it. The motion and its forces are only those within the cell. By the forces that set off that motion, the phonons' mean energy is 57 meV. That makes the band 0.39 eV wide at half its height in the cold, and 0.43 eV at 300 K. The two states' parabolas cross 1.3 eV up, which is the classical barrier to capture without light. Any error in HSE06's gap passes into these energies. Stiff modes rule the phonons' mean energy, and far softer ones the atoms' motion, so that Huang–Rhys factor can't be trusted. This isn't the light of a transition within Pt's own d or f shells, which wasn't calculated. This hybrid's light, as it's calculated here, wasn't checked against measurement.", "Where Pt has a partly filled d or f shell, its levels are less sure, since its starting structures and spins come from semilocal functionals, and a hybrid too can misplace such a shell.", "The charge +1 is stable by only 0.09 eV, which is within this method's error, so it may not be stable at all. The level (0/−1) lies so near the conduction-band bottom that the charge −1 may not be stable. HSE06 often makes so wide a gap too narrow, by a few tenths of an eV or, in the widest, by over 2 eV, so levels may lie further from one edge or both than is given, and one just inside the true gap may be missed."], "on DD-RSH-CAM": ["Our DFT code then relaxed the perfect cell and seven of the defect's structures in DD-RSH-CAM, on the same lattice. The perfect cell's atoms hardly moved. The valence-band top and the gap of 3.34 eV are DD-RSH-CAM's by our DFT code for the crystal's own cell, whose atoms were relaxed likewise, but on a k-mesh and with its symmetry kept. That hardly changed the gap. DD-RSH-CAM's share of exact exchange falls from 100% at short range to 15% at long range, which is the inverse of the crystal's electronic permittivity, and is half way between at 0.3 Å.", "At each structure's end our DFT code searched for a lower electronic state, with the net spin free. The atoms were held in that search, so it can miss a state that is lower only once they have moved. For the states that count it found none more than 0.03 eV lower.", "With r²SCAN, VASP also relaxed the states that are stable or nearly so in a larger supercell, of 184 atoms whose images lie 13.0 Å apart, and corrected them likewise. That changed their energies by −0.13 eV at +2, +0.02 eV at +1, +0.10 eV at 0 and +0.06 eV at −1. DD-RSH-CAM wasn't run in that cell, and its energies at those charges are given the same changes. A still larger cell might move a level by up to as much again, either way. Any other charge takes the change of the nearest one that was repeated without a trapped carrier. Where its own hole is spread and not trapped, that state takes the change of the one without it.", "As the Fermi level rises through the gap, the defect's charge goes from +2 to +1, then 0, then −1. (+2/+1) lies 2.19 eV above the valence-band top and 1.15 eV below the conduction-band bottom. (+1/0) lies 2.38 eV above the valence-band top and 0.96 eV below the conduction-band bottom. (0/−1) lies 3.27 eV above the valence-band top and 0.07 eV below the conduction-band bottom.", "Counting from the valence-band top, the study from r²SCAN's energies, in HSE06's gap of 3.1 eV, has (+2/+1) at 2.09 eV; (+1/0) at 2.38 eV. That puts (+2/+1) 1.05 eV and (+1/0) 0.76 eV below HSE06's conduction-band bottom.", "At a charge of 0, it has 4 Si at 2.25 to 2.30 Å, where C had 4 Si at 1.89 Å, and lies 0.5 Å off the site, and one Si atom has moved 0.9 Å away from the defect's site. At a charge of +1, with one unpaired electron and 34% of the atoms' spin on one Si and one Pt, it has 4 Si at 2.23 to 2.26 Å, where C had 4 Si at 1.89 Å, and lies 0.3 Å off the site. At a charge of −1, with one unpaired electron and 32% of the atoms' spin on one Pt and one Si, it has 4 Si at 2.22 to 2.29 Å, where C had 4 Si at 1.89 Å, and lies 0.4 Å off the site, and one Si atom has moved 0.8 Å away from the defect's site. At a charge of +2, it has 4 Si at 2.24 to 2.29 Å, where C had 4 Si at 1.89 Å, and lies 0.3 Å off the site.", "The defect's own relaxation in DD-RSH-CAM gained 0.00 eV at +2, 0.00 eV at +1, 0.02 eV at 0, 0.01 eV at −1 and 0.01 eV at −2.", "At a charge of +1 the defect can capture a hole from the valence-band top, which frees 2.19 eV. The atoms then move, by 6.5 amu^½ Å in mass-weighted distance, and give 0.58 eV to phonons, so the emission peaks at 1.61 eV. Of that relaxation, 0.09 eV is the correction for the cell's size, mostly for the ions' polarisation beyond it. The motion and its forces are only those within the cell. By the forces that set off that motion, the phonons' mean energy is 54 meV. That makes the band 0.42 eV wide at half its height in the cold, and 0.47 eV at 300 K. The two states' parabolas cross 1.1 eV up, which is the classical barrier to capture without light. Any error in DD-RSH-CAM's gap passes into these energies. Stiff modes rule the phonons' mean energy, and far softer ones the atoms' motion, so that Huang–Rhys factor can't be trusted. This isn't the light of a transition within Pt's own d or f shells, which wasn't calculated. This hybrid's light, as it's calculated here, wasn't checked against measurement.", "Where Pt has a partly filled d or f shell, its levels are less sure, since its starting structures and spins come from semilocal functionals, and a hybrid too can misplace such a shell.", "The charge +1 is stable by only 0.09 eV, which is within this method's error, so it may not be stable at all. The level (0/−1) lies so near the conduction-band bottom that the charge −1 may not be stable."]}, "run_times": ["HSE06 single point, with a search for lower states, in our DFT code, 2 runs (96 atoms): 126 to 147 s each on 8 vCPUs (AMD EPYC, Intel Xeon).", "HSE06 relaxation, with a search for lower states, in our DFT code (96 atoms): 65 s on 8 vCPUs (AMD EPYC).", "HSE06 band edges of the host in our DFT code, 2 runs (8 atoms): 6 to 9 s each on 16 vCPUs (AMD EPYC).", "HSE06 relaxation of the host's own cell in our DFT code (8 atoms): 11 s on 8 vCPUs (AMD EPYC).", "HSE06 relaxation, with a search for lower states, in our DFT code, 7 runs (96 atoms): 13 to 36 s each on one H200.", "DD-RSH-CAM single point, with a search for lower states, in our DFT code, 2 runs (96 atoms): 161 to 237 s each on 8 vCPUs (AMD EPYC, Intel Xeon).", "DD-RSH-CAM relaxation, with a search for lower states, in our DFT code (96 atoms): 75 s on 8 vCPUs (AMD EPYC).", "DD-RSH-CAM band edges of the host in our DFT code, 2 runs (8 atoms): 7 to 9 s each on 16 vCPUs (AMD EPYC).", "DD-RSH-CAM relaxation of the host's own cell in our DFT code (8 atoms): 19 s on 8 vCPUs (AMD EPYC).", "DD-RSH-CAM relaxation, with a search for lower states, in our DFT code, 7 runs (96 atoms): 21 to 42 s each on one H200.", "HSE06 single point of a reference in our DFT code, 2 runs (1 to 4 atoms): 16 s each on 8 vCPUs (AMD EPYC).", "r²SCAN single point, with a search for lower states, in our DFT code, 4 runs (96 atoms): 34 to 87 s each on 8 vCPUs (AMD EPYC).", "r²SCAN single point of a reference in our DFT code, 2 runs (1 to 4 atoms): 3 to 4 s each on 8 vCPUs (AMD EPYC).", "G₀W₀ of the host in our DFT code (8 atoms): 7 s on 16 vCPUs (AMD EPYC).", "G₀W₀ of a doped supercell in our DFT code, 2 runs (96 atoms): 50 to 52 s each on 16 vCPUs (AMD EPYC)."]}